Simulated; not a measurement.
{"formula": "Zr2CuSb", "space_group": "P2_1/m", "property": "Mössbauer parameters", "of": {"nucleus": "121Sb"}, "method": {"name": "r²SCAN", "program": "dft", "known_error": "In our tests its isomer shifts missed 16 measured ones by 0.5 mm/s on average, and its quadrupole couplings missed 83 measured ones of various elements, three of them Sb's, by 10% in the median."}, "notes": ["The parameters are for atoms at rest. Velocities are for the γ ray of 37.13 keV. The coupling is eQVzz, for the ground level's tabulated quadrupole moment Q of −543 mb (Stone, IAEA, INDC(NDS)-0833, 2021).", "The isomer shift is against InSb, from the density at the nucleus by a straight line that is fitted to the measured shifts of 16 sites. In our tests that line put InSb itself at +0.47 mm/s, and not at zero. How well it ranks similar crystals hasn't been tested.", "Spin–orbit coupling is left out, which can move the gradients at and beside Sb. In our tests it moved some heavy elements' by next to nothing, and Bi's in Bi₂Se₃ by over half."], "structure": {"cell": {"a": 5.622, "b": 3.892, "c": 7.893, "beta": 110.84}, "sites": [["Zr", "2e", 0.1879, 0.25, 0.437], ["Zr", "2e", 0.2149, 0.25, 0.9174], ["Cu", "2e", 0.6658, 0.25, 0.289], ["Sb", "2e", 0.6574, 0.25, 0.7847]], "relaxed_in": "r²SCAN", "starting_structure": "a calculated one from the Alexandria database"}, "values": {"sites": {"Sb": {"isomer_shift_mm_per_s": 2.27, "quadrupole_coupling_mm_per_s": 1.23, "Vzz_1e21_V_per_m2": -2.8, "asymmetry": 0.31, "Vzz_axis": "along c"}}}, "ground_state": {"method": "r²SCAN", "program": "dft", "energy_above_hull_meV_per_atom": 71, "magnetic_order": "none"}, "notes_on_the_results": {"notes": ["By Löwdin's projections, Sb's valence shell holds 1.50 s and 3.88 p electrons, of which the p orbital along the axis of Vzz holds 1.30 electrons, and the two across it 1.29 each on average. These counts move charge from anions to cations, so they compare only between sites with like neighbours, and to about 0.03 electron. In our tests an imbalance of under 0.2 electron followed the gradient poorly. In a few test crystals an s electron was worth about −19 mm/s of shift, and a p electron +1."]}, "run_times": {"this_property": ["r²SCAN single point with electric field gradients, 2 runs (8 atoms): 17 s (1,120 k-points) and 22 s (2,464 k-points) on 16 vCPUs (AMD EPYC).", "r²SCAN single point (8 atoms, 560 k-points): 14 s on 16 vCPUs (AMD EPYC).", "Together these used 14 vCPU-minutes."]}}